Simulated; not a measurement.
{"formula": "Mg3RuZn8", "space_group": "P3m1", "property": "Mössbauer parameters", "of": {"nucleus": "99Ru"}, "method": {"name": "r²SCAN", "program": "dft", "known_error": "In our tests its isomer shifts missed 11 measured ones by 0.06 mm/s on average, of a range of 1.9."}, "notes": ["The parameters are for atoms at rest. Velocities are for the γ ray of 89.4 keV. The coupling is eQVzz, for the excited level's tabulated quadrupole moment Q of +231 mb (Stone, IAEA, INDC(NDS)-0833, 2021).", "The isomer shift is against Ru metal, from the density at the nucleus by a straight line that is fitted to the measured shifts of 11 sites. Four of those are complex ions, which we calculated in salts of our own choice. We haven't compared this nucleus's calculated couplings with measured ones."], "structure": {"cell": {"a": 5.053, "c": 8.117}, "sites": [["Mg", "1a", 0, 0, 0], ["Mg", "1a", 0, 0, 0.3897], ["Mg", "1b", "1/3", "2/3", 0.5384], ["Ru", "1b", "1/3", "2/3", 0.8979], ["Zn", "1c", "2/3", "1/3", 0.4444], ["Zn", "1c", "2/3", "1/3", 0.9485], ["Zn", "3d", 0.4946, 0.5054, 0.1929], ["Zn", "3d", 0.8366, 0.1634, 0.7071]], "relaxed_in": "r²SCAN", "starting_structure": "a calculated one from the Alexandria database"}, "values": {"sites": {"Ru": {"isomer_shift_mm_per_s": -0.79, "quadrupole_coupling_mm_per_s": 0.19, "Vzz_1e21_V_per_m2": 2.43, "asymmetry": 0, "Vzz_axis": "along c (towards a neighbouring Mg)"}}}, "ground_state": {"method": "r²SCAN", "program": "dft", "energy_above_hull_meV_per_atom": 30, "magnetic_order": "none"}, "notes_on_the_results": {"notes": ["By Löwdin's projections, Ru's d orbitals hold 8.02 electrons, and dxy + dx²−y² − (dxz + dyz)/2 − dz² is +0.06, with z along the axis of Vzz. These counts move charge from anions to cations, so they compare only between sites with like neighbours, and to about 0.03 electron. A positive imbalance makes Vzz more positive, but uneven p orbitals, which aren't counted, often outweigh it."]}, "run_times": {"this_property": ["r²SCAN single point with electric field gradients (12 atoms, 1,352 k-points): 21 s on 16 vCPUs (AMD EPYC).", "r²SCAN single point with electric field gradients (12 atoms, 600 k-points): 35 s on 4 vCPUs (AMD EPYC).", "r²SCAN single point (12 atoms, 600 k-points): 44 s on 4 vCPUs (AMD EPYC).", "Together these used 11 vCPU-minutes."]}}